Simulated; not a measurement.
{"formula": "RbPbF3", "space_group": "Pm-3m", "property": "Seebeck coefficient against doping and temperature", "of": {"carriers": "holes"}, "method": {"name": "Boltzmann equation at a constant relaxation time, on r²SCAN's bands with spin–orbit coupling", "program": "The DFT code and BoltzTraP2 26.3.1", "known_error": "In our only tests with gaps over 1 eV in r²SCAN, on three oxides and TiCoSb, whose gaps reach 2.2 eV, it fell short of all 14 measured coefficients, typically by a third."}, "notes": ["BoltzTraP2 interpolated the bands from 45 k-points that symmetry leaves distinct, and misses further points near the edges by about 1 meV.", "Each mass is that of one parabolic band with as many holes and the same conductivity or Seebeck coefficient.", "While one sign of carrier conducts, the coefficient depends on how the relaxation time changes with energy, and not on its length. The second set of values has scattering in proportion to the density of states, which in doped crystals missed measurements by more, nearly always falling short, and sometimes had the wrong sign.", "The highest power factor is sought among the dopings of 10¹⁷ to 10²¹ per cm³ that give the coefficient the carriers' own sign, and leave the Fermi level within 0.5 eV of the gap.", "Doping only moves the Fermi level in the static crystal's bands, which is crude at 10²¹ per cm³. Phonon drag and polarons are left out, and whether the crystal can be so doped or so heated isn't calculated.", "The remaining notes are on the crystal's structure and ground state.", "A real form can lie above another if it is made at high pressure or temperature. DFT can also misrank two forms, as r²SCAN puts rutile above anatase, and hcp Co above bcc.", "Without spin–orbit coupling, the gap in r²SCAN of a halide of Tl or Pb is typically about 10% too narrow.", "With spin–orbit coupling a gap in r²SCAN is usually too narrow, so it needn't be nearer the real one than the gap without."], "caution": "Some of these results are doubtful; see the notes after them.", "structure": {"cell": {"a": 4.797}, "sites": [["Rb", "1a", 0, 0, 0], ["Pb", "1b", 0.5, 0.5, 0.5], ["F", "3c", 0, 0.5, 0.5]], "relaxed_in": "r²SCAN", "starting_structure": "a calculated one from the Materials Project"}, "values": {"net_doping_per_cm3": [1e+18, 1e+19, 1e+20, 1e+21], "seebeck_coefficient_microvolt_per_K": {"300 K": [355, 170, 50, null], "600 K": [447, 254, 96, null], "900 K": [504, 308, 136, null]}, "seebeck_coefficient_with_scattering_by_density_of_states_microvolt_per_K": {"300 K": [304, 127, 25, null], "600 K": [393, 202, 54, null], "900 K": [445, 251, 83, null]}, "conductivity_over_relaxation_time_1e18_per_ohm_m_s": {"300 K": [0.08, 0.78, 6.8, null], "600 K": [0.075, 0.74, 6.6, null], "900 K": [0.07, 0.69, 6.4, null]}, "fermi_level_below_the_valence_band_top_eV": {"300 K": [-0.04, 0.03, 0.21, null], "600 K": [-0.14, -0.01, 0.19, null], "900 K": [-0.26, -0.08, 0.17, null]}, "conductivity_mass_in_electron_masses": {"300 K": [0.35, 0.36, 0.41, null], "600 K": [0.38, 0.38, 0.42, null], "900 K": [0.4, 0.41, 0.44, null]}, "seebeck_mass_in_electron_masses": {"300 K": [0.34, 0.34, 0.36, null], "600 K": [0.35, 0.35, 0.37, null], "900 K": [0.36, 0.36, 0.38, null]}, "highest_power_factor_over_relaxation_time_1e10_W_per_m_K2_s": {"300 K": 2.3, "600 K": 6.5, "900 K": 12}, "doping_at_that_power_factor_per_cm3": {"300 K": 2e+19, "600 K": 5e+19, "900 K": 1e+20}, "seebeck_coefficient_at_that_power_factor_microvolt_per_K": {"300 K": 136, "600 K": 136, "900 K": 131}, "gap_of_these_bands_eV": 2.14}, "ground_state": {"method": "r²SCAN", "program": "dft", "energy_above_hull_meV_per_atom": 68, "magnetic_order": "none"}, "notes_on_the_results": {"notes": ["The bands have a gap of 2.14 eV, against a gap of 3.34 eV without spin–orbit coupling.", "Within 0.3 eV of their top, the valence bands have maxima at R (one valley). Valleys with a barrier of under 15 meV between them count as one.", "A null Seebeck coefficient at one doping is where the Fermi level would lie over 0.5 eV beyond the gap, which wasn't calculated.", "The remaining notes are on the crystal's structure and ground state.", "The crystal lies 68 meV per atom above another structure of this formula, one built by analogy with a form of CsSnF₃, in space group Pnma."]}, "run_times": {"this_property": ["r²SCAN+SOC single point with band energies, 3 runs (5 atoms, 5×5×5 k-mesh): from 8 s (bands at 29 k-points) to 9 s (bands at 28 k-points) on 4 vCPUs, summing to 25 s.", "BoltzTraP2, band interpolation and Boltzmann transport (5 atoms, 2 bands, 45 irreducible k-points): 4 s on 4 vCPUs (AMD EPYC).", "BoltzTraP2, band interpolation and search for valleys (5 atoms, 2 bands, 45 irreducible k-points): 3 s on 4 vCPUs (AMD EPYC).", "Together these used 2.1 vCPU-minutes."]}}